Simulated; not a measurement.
{"formula": "CuFe2O2(PO4)2", "space_group": "P2_1/c", "property": "a calculation that gave no result", "of": {"calculation": "the vibrations' shifts with pressure"}, "method": {"name": "the vibrations' shifts with pressure, for the crystal as relaxed in r²SCAN+U (U = 2.5 eV on Fe)", "program": "dft"}, "notes": ["The remaining notes are on the crystal's structure and ground state.", "r²SCAN binds monovalent Cu in oxides too weakly against divalent Cu and the metal, by about 0.1 eV for each Cu atom in our test against measurement. So it makes Cu₂O unstable against CuO and Cu, though the real one is stable.", "r²SCAN+U can choose the wrong magnetic order, or give one to a crystal that really has none."], "caution": "The crystal's structure or ground state is in some doubt; see the notes after the results.", "structure": {"cell": {"a": 6.836, "b": 8.026, "c": 6.972, "beta": 117.89}, "sites": [["Cu", "2a", 0, 0, 0], ["Fe", "4e", 0.2531, 0.2243, 0.4762], ["P", "4e", 0.2596, 0.5953, 0.2543], ["O", "4e", 0.073, 0.7143, 0.1187], ["O", "4e", 0.1547, 0.0341, 0.8503], ["O", "4e", 0.2181, 0.142, 0.2036], ["O", "4e", 0.334, 0.014, 0.6218], ["O", "4e", 0.4488, 0.6922, 0.4308]], "relaxed_in": "r²SCAN+U (U = 2.5 eV on Fe)", "starting_structure": "a calculated one from the Materials Project"}, "ground_state": {"method": "r²SCAN+U", "program": "dft", "energy_above_hull_meV_per_atom": 109, "magnetic_order": "antiferromagnetic"}, "notes_on_the_results": {"notes": ["It was stopped before it finished.", "The remaining notes are on the crystal's structure and ground state.", "The ground state's Fermi level lies about 0.5 eV below a gap of about 0.4 eV, with 4 holes between them for every 60 atoms.", "The crystal comes out as a metal with its U, which suits insulators: a U favours moments, and an order of charges or orbitals that would open a gap can be missed."]}, "run_times": {"this_calculation": ["r²SCAN+U relaxation in a fixed cell, 7 runs (60 atoms, 126 k-points, spin-polarised): from 3.0 min (4 steps) to 5.6 min (6 steps) on 16 vCPUs (AMD EPYC), summing to 27 min.", "r²SCAN+U finite-difference Γ-point phonons with their ground state, unfinished (60 atoms, 126 k-points, spin-polarised): 20 h on 16 vCPUs (Intel Xeon).", "Together these used 327 vCPU-hours."]}}